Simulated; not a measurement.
{"formula": "Hf5Mn4Ni", "space_group": "P4/mmm", "property": "relaxed structure and formation energy", "method": {"name": "r²SCAN", "program": "our DFT code", "known_error": "On magnetic metals in our tests, it missed measured formation enthalpies by 0.08 eV per atom and volumes by 2% on average. Its competing phases and elements may have used any of our builds. Put on one zero, their energies agreed within 0.13 meV per atom in nine of ten, but about one magnetic run in fifty ended in another state."}, "notes": ["A learned potential took the relaxation's first steps, and DFT finished it. No distortion of lower symmetry was looked for, except any that an order of spins or orbitals brings, so the crystal may be unstable against one.", "The values with spin–orbit coupling rest on a further run, with no atom moved and the spins started along c. All the others leave it out. In our tests on six compounds, our DFT code and VASP differed by 0.01 eV per atom on average in the coupling's effect on the formation energy.", "The hull is built from a list of measured and predicted phases of these elements, in the same method. Most of those were relaxed by a learned potential and then loosely by DFT, which in a few left the potential's cell as it was.", "In our tests the cohesive energies of 22 transition metals missed by 0.4 eV per atom on average, and a compound carries its elements' errors in proportion.", "The states at the Fermi level are averaged over about 0.1 eV.", "A label such as Hf1 counts that element's sites, in the structure's order.", "The formation energy is relative to hcp Hf, antiferromagnetic δ-Mn (lower in r²SCAN than its usual form) and ferromagnetic fcc Ni.", "Our list of phases has no other structure of this formula, so none was compared.", "r²SCAN can give a metal moments that are too large, or that the real one lacks, and can choose the wrong order.", "r²SCAN's large moments on Mn made several metals' volumes over 5% too large in our tests."], "caution": "Some of these results are doubtful; see the notes after them.", "values": {"formation_energy_eV_per_atom": -0.105, "energy_above_hull_meV_per_atom": 110, "cohesive_energy_eV_per_atom": 5.04, "band_gap_eV": 0.0, "states_at_fermi_level_per_eV_per_atom": 0.64, "unenhanced_sommerfeld_coefficient_mJ_per_K2_per_mol_of_atoms": 1.5, "density_g_per_cm3": 11.72, "volume_Å3_per_atom": 16.59, "magnetic_order": "antiferromagnetic", "kind_of_order_is_decided_in_this_method": false, "net_moment_μB_per_formula_unit": 0.0, "formation_energy_with_spin_orbit_eV_per_atom": -0.115, "band_gap_with_spin_orbit_eV": 0.0, "states_at_fermi_level_with_spin_orbit_per_eV_per_atom": 0.67, "dimensions_of_bonding": 3, "is_polar": false, "nearest_neighbours_Å": {"Hf–Mn": 2.69, "Hf–Ni": 2.75}, "neighbours": {"Hf1": "8 Mn at 2.90 Å and 6 Hf (4 at 3.17 and 2 at 3.62 Å)", "Hf2": "8 Mn (4 at 2.73 and 4 at 2.86 Å) and 6 Hf (1 at 3.04, 4 at 3.17 and 1 at 3.62 Å)", "Hf3": "4 Mn at 2.69 Å, 4 Ni at 2.75 Å and 6 Hf (1 at 3.04, 4 at 3.17 and 1 at 3.19 Å)", "Mn1": "8 Hf (4 at 2.86 and 4 at 2.90 Å) and 4 Mn at 3.17 Å", "Mn2": "8 Hf (4 at 2.69 and 4 at 2.73 Å), 1 Ni at 3.09 Å and 4 Mn at 3.17 Å", "Ni": "8 Hf at 2.75 Å, 2 Mn at 3.09 Å and 4 Ni at 3.17 Å"}, "lowest_mixture_of_other_formulas": [{"formula": "HfMn2", "space_group": "P6_3/mmc", "share_of_atoms": 0.6, "formation_energy_eV_per_atom": -0.192, "structure_is_from": "the Materials Project"}, {"formula": "HfNi", "space_group": "Cmcm", "share_of_atoms": 0.2, "formation_energy_eV_per_atom": -0.5, "structure_is_from": "the Materials Project"}, {"formula": "Hf", "share_of_atoms": 0.2}], "energy_above_that_mixture_meV_per_atom": 110}, "structure": {"cell": {"a": 3.169, "c": 16.518}, "sites": [["Hf", "1a", 0, 0, 0], ["Hf", "2g", 0, 0, 0.2191], ["Hf", "2g", 0, 0, 0.4033], ["Mn", "2h", 0.5, 0.5, 0.1115], ["Mn", "2h", 0.5, 0.5, 0.313], ["Ni", "1d", 0.5, 0.5, 0.5]], "relaxed_in": "r²SCAN", "before_relaxation": {"source": "a calculated one from the Alexandria database", "space_group": "P4/mmm", "cell": {"a": 3.172, "c": 15.776}, "sites": [["Hf", "1a", 0, 0, 0], ["Hf", "2g", 0, 0, 0.2016], ["Hf", "2g", 0, 0, 0.3971], ["Mn", "2h", 0.5, 0.5, 0.0996], ["Mn", "2h", 0.5, 0.5, 0.3038], ["Ni", "1d", 0.5, 0.5, 0.5]]}}, "notes_on_the_results": {"notes": ["The magnetic order is undecided, since the lowest states are too close to rank with confidence."]}, "run_times": {"relaxation_and_ground_state": ["The learned potential PET-OMat, first guess at the structure, which DFT may not use (10 atoms): 7 s on 4 vCPUs (AMD EPYC).", "Our DFT code, r²SCAN single point, 3 runs (10 atoms, spin-polarised): from 2.4 min (288 k-points, light settings) to 6.1 min (50 k-points) on 4 vCPUs (Intel Xeon), summing to 11 min.", "Our DFT code, r²SCAN relaxation, 6 runs (spin-polarised): from 23 s (10 atoms, 484 k-points, 5 steps) to 4.1 min (40 atoms, 72 k-points, 7 steps) on 16 vCPUs, summing to 7.5 min.", "Our DFT code, r²SCAN single point, 13 runs (10 atoms, spin-polarised): from 34 s (288 k-points, light settings) to 83 s (484 k-points) on 4 vCPUs (Intel Xeon), summing to 13 min.", "Our DFT code, r²SCAN single point, 25 runs (spin-polarised): from 16 s (20 atoms, 144 k-points, light settings) to 1.9 min (40 atoms, 128 k-points) on 16 vCPUs, summing to 19 min.", "Our DFT code, r²SCAN single point with band energies (20 atoms, 256 k-points, bands at 113 k-points, spin-polarised): 75 s on 16 vCPUs (Intel Xeon).", "Our DFT code, r²SCAN single point with density of states (20 atoms, 81 k-points, 648-point k-mesh for the density of states, spin-polarised): 28 s on 16 vCPUs (AMD EPYC).", "Our DFT code, r²SCAN+SOC single point with density of states (20 atoms, 81 k-points, 648-point k-mesh for the density of states): 4.1 min on 16 vCPUs (Intel Xeon).", "Together these used 10 vCPU-hours."]}}